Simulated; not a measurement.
{"material": "IrGa on α-Ga₂O₃(11-20)", "family": "contacts to zinc oxide and gallium oxide", "design": {"semiconductor": "alpha-Ga2O3", "face": "(11-20)", "contact": "IrGa"}, "name": "IrGa on α-Ga₂O₃(11-20)", "semiconductor": "alpha-Ga2O3", "semiconductor_face": "(11-20)", "contact": "IrGa", "contact_structure": "relaxed from COD 1523837", "contact_space_group": "Pm-3m", "spin": "none, so any magnetic order is left out", "terminating_element": null, "segregated_element": null, "method": "Periodic cells of alternating semiconductor and contact, each with two interfaces and its own orientation of the contact, which takes the strain. The learned potential PET-MAD chose each cell's endings and arrangement. Our DFT code then relaxed all but the semiconductor's middle in r²SCAN (PAW, 480 eV). A barrier joins r²SCAN's Fermi level to the bulk's HSE06 band edges through the electrostatic potential in that middle, with spin–orbit coupling in the valence edge. It and the interface energy are means of the cell's two interfaces. The interface energy is against the bulk semiconductor and the strained contact, whose strain energy is the learned potential's, at the chemical potentials given, which are in the middle of any range that is left free, and against the pure element for any added atoms. That with no reservoir has each cell at the potentials that favour it least, of those that the two crystals allow. A relaxation has settled once its forces are under 0.12 eV/Å and the next step promises under 0.03 eV, or once they are under 0.35 eV/Å and two steps have gained under 0.03 eV.", "check_against_measurements": {"summary": "This method failed its comparison with measurements on such contacts. Against published electron barriers of 28 contacts on ZnO and β-Ga₂O₃, it was 0.57 eV off (root mean square), and 0.28 eV too low on average. The difference between two contacts was 0.75 eV off, which is worse than the 0.25 eV of predicting none, as it makes barriers vary with the metal far more than measured ones do. Compounds and interface energies are unchecked. That comparison came before the search was made to favour stoichiometric faces, and a rerun of most of its cases was still worse than predicting none. The calculated gaps of ZnO and β-Ga₂O₃ are only 2.50 and 4.19 eV, against a measured 3.35 (as quoted in Allen's thesis, University of Canterbury, 2008) and 4.88 (as quoted by Mock et al., Physical Review B 96, 245205, 2017), so hole barriers are probably too low. So these values are this method's, and aren't known to be a real contact's.", "properties": {}}, "notes": ["every interface is clean and at 0 K; the search lets the outer 3 to 4 Å of each crystal mix, which for a reactive metal can take up most or all of the contact, as that may be only 11 Å thick", "the search is short and can miss the lowest arrangement, and the barriers have no image lowering or band bending", "the k-mesh is shifted to leave out the zone's centre, so states at a band's very edge aren't sampled; a negative barrier means that the Fermi level lies in the band, and its size is rough", "VASP supplied the band edges' small steps from the k-mesh to the true extrema, and the spin–orbit shift", "in choosing the cells, any more or less O than a stoichiometric face has was priced at whichever end of the semiconductor's range of chemical potentials favours it least"], "caution": "Some of these results are doubtful; see the notes after them.", "electron_barrier_eV": 0.49, "hole_barrier_eV": 4.14, "hse06_band_gap_eV": 4.62, "interface_energy_J_per_m2": 1.17, "interface_energy_with_no_reservoir_J_per_m2": 1.49, "values_are": "means over the cells", "cells_without_a_result": 0, "barrier_standard_error_eV": 0.75, "barrier_standard_error_is": "from the difference between a cell's two interfaces", "chemical_potentials_against_the_elements_eV": {"Ga": -0.43, "O": -3.16, "Ir": -0.43}, "cells": [{"contact_face": "(110)", "contact_strains_percent": [4.7, -4.9], "area_angstrom2": 38.7, "formula": "Ga58Ir15O58", "electron_barrier_eV": 0.16, "hole_barrier_eV": 4.47, "interface_energy_J_per_m2": 1.06, "rough_electron_barriers_at_the_semiconductors_upper_and_lower_faces_from_the_field_in_its_middle_eV": [0.03, 0.28], "k_mesh": [6, 4, 1], "largest_force_eV_per_angstrom": 0.081, "relaxation_settled": true, "thickest_mixed_layer_angstrom": 0.0, "contact_atoms": 36, "contact_atoms_over_3.6_angstrom_from_the_semiconductors": 24, "structure_from_the_learned_potential": {"lattice_angstrom": [[5.325, 0.0, 0.0], [0.659, 7.264, 0.0], [0.122, 0.063, 37.978]], "species": ["Ga", "Ga", "Ga", "Ir", "Ir", "Ir", "Ga", "Ga", "Ga", "O", "O", "O", "O", "Ga", "Ga", "Ga", "Ga", "O", "O", "O", "O", "O", "O", "Ga", "Ga", "Ga", "Ga", "O", "O", "O", "O", "O", "O", "Ga", "Ga", "Ga", "Ga", "O", "O", "O", "O", "O", "O", "Ga", "Ga", "Ga", "Ga", "O", "O", "O", "O", "O", "O", "Ga", "Ga", "Ga", "Ga", "O", "O", "O", "O", "O", "O", "Ga", "Ga", "Ga", "Ga", "O", "O", "O", "O", "O", "O", "Ga", "Ga", "Ga", "Ga", "O", "O", "O", "O", "O", "O", "Ga", "Ga", "Ga", "Ga", "O", "O", "O", "O", "O", "O", "Ga", "Ga", "Ga", "Ga", "O", "O", "O", "O", "O", "O", "Ga", "Ga", "Ga", "Ga", "Ir", "Ir", "Ir", "Ga", "Ga", "Ga", "Ir", "Ir", "Ir", "Ga", "Ga", "Ga", "Ir", "Ir", "Ir", "Ga", "Ga", "Ga", "Ir", "Ir", "Ir", "Ga", "Ga", "Ga"], "cartesian_positions_angstrom": [[1.11, 0.969, -16.004], [3.187, 3.385, -15.816], [5.088, 5.822, -15.771], [3.828, 0.999, -15.799], [0.49, 3.416, -15.78], [2.431, 5.751, -15.692], [2.483, 0.054, -13.861], [4.952, 1.973, -13.671], [1.45, 4.407, -13.707], [1.04, 0.896, -12.964], [2.373, 3.474, -12.329], [0.672, 5.36, -12.235], [3.282, 0.15, -12.168], [4.147, 2.736, -11.502], [4.669, 6.082, -11.202], [1.644, 0.889, -11.196], [2.009, 4.722, -11.013], [3.958, 4.415, -10.514], [2.376, 6.479, -10.35], [0.196, 1.8, -10.299], [2.843, 1.864, -9.965], [5.123, 6.568, -9.464], [1.189, 4.294, -9.417], [4.27, 1.114, -8.828], [1.369, 2.523, -8.765], [4.638, 4.675, -8.675], [1.676, 6.244, -8.611], [4.733, 2.898, -8.02], [0.903, 0.753, -7.981], [3.168, 5.438, -7.743], [0.502, 5.448, -7.204], [3.543, 0.718, -7.068], [2.115, 2.912, -7.034], [4.022, 2.563, -6.246], [4.343, 6.24, -6.228], [1.986, 4.654, -6.212], [1.64, 1.067, -6.22], [3.875, 4.336, -5.496], [2.452, 6.553, -5.497], [5.487, 1.816, -5.273], [2.828, 1.812, -4.749], [1.206, 4.34, -4.507], [5.114, 6.556, -4.515], [1.357, 2.582, -3.738], [4.298, 1.05, -3.738], [4.627, 4.682, -3.738], [1.687, 6.214, -3.738], [0.873, 0.713, -2.982], [4.781, 2.919, -2.982], [3.157, 5.448, -2.76], [5.819, 5.448, -2.225], [3.536, 0.713, -2.003], [2.119, 2.919, -2.003], [4.349, 6.214, -1.246], [1.965, 4.682, -1.246], [1.635, 1.05, -1.246], [4.019, 2.582, -1.246], [3.865, 4.345, -0.489], [2.449, 6.551, -0.489], [5.49, 1.816, -0.267], [2.827, 1.816, 0.267], [1.203, 4.345, 0.489], [5.111, 6.551, 0.489], [1.357, 2.582, 1.246], [4.298, 1.05, 1.246], [4.627, 4.682, 1.246], [1.687, 6.214, 1.246], [0.873, 0.713, 2.003], [4.781, 2.919, 2.003], [3.157, 5.448, 2.225], [0.494, 5.448, 2.76], [3.536, 0.713, 2.982], [2.119, 2.919, 2.982], [4.349, 6.214, 3.738], [1.965, 4.682, 3.738], [1.635, 1.05, 3.738], [4.019, 2.582, 3.738], [3.861, 4.341, 4.518], [2.447, 6.556, 4.513], [5.488, 1.818, 4.754], [2.83, 1.812, 5.282], [1.203, 4.349, 5.502], [5.094, 6.559, 5.498], [1.347, 2.568, 6.211], [1.662, 6.238, 6.208], [4.63, 4.674, 6.227], [4.281, 1.056, 6.265], [0.861, 0.716, 7.027], [4.778, 2.928, 7.061], [3.148, 5.443, 7.232], [5.794, 5.467, 7.739], [2.107, 2.882, 7.979], [3.565, 0.717, 8.051], [1.967, 4.673, 8.592], [1.611, 1.071, 8.737], [4.352, 6.184, 8.75], [4.012, 2.588, 8.78], [2.457, 6.596, 9.466], [3.871, 4.343, 9.598], [5.404, 1.77, 9.898], [2.708, 1.852, 10.284], [1.236, 4.395, 10.27], [5.098, 6.487, 10.562], [1.68, 6.061, 11.093], [1.237, 2.762, 11.138], [4.038, 0.948, 11.294], [4.316, 4.781, 11.441], [2.686, 5.834, 13.288], [0.412, 3.437, 13.334], [3.923, 1.04, 13.658], [1.268, 1.002, 13.567], [3.051, 3.353, 13.562], [5.382, 5.947, 13.683], [4.191, 4.633, 15.624], [0.996, 7.082, 15.783], [2.224, 2.24, 15.766], [4.942, 2.245, 15.683], [1.554, 4.644, 15.621], [3.584, 7.062, 15.679], [2.583, 5.857, 17.848], [3.927, 1.018, 17.853], [0.59, 3.456, 17.839], [3.281, 3.457, 17.82], [5.209, 5.846, 17.805], [1.266, 1.023, 17.899], [0.864, 7.034, 19.954], [2.301, 2.262, 19.933], [4.252, 4.662, 19.966], [1.598, 4.656, 20.016], [3.544, 7.063, 20.018], [4.944, 2.244, 19.989]]}, "structure_relaxed_in_r2scan": {"lattice_angstrom": [[5.325, 0.0, 0.0], [0.659, 7.264, 0.0], [0.042, 0.072, 37.891]], "species": ["Ga", "Ga", "Ga", "Ir", "Ir", "Ir", "Ga", "Ga", "Ga", "O", "O", "O", "O", "Ga", "Ga", "Ga", "Ga", "O", "O", "O", "O", "O", "O", "Ga", "Ga", "Ga", "Ga", "O", "O", "O", "O", "O", "O", "Ga", "Ga", "Ga", "Ga", "O", "O", "O", "O", "O", "O", "Ga", "Ga", "Ga", "Ga", "O", "O", "O", "O", "O", "O", "Ga", "Ga", "Ga", "Ga", "O", "O", "O", "O", "O", "O", "Ga", "Ga", "Ga", "Ga", "O", "O", "O", "O", "O", "O", "Ga", "Ga", "Ga", "Ga", "O", "O", "O", "O", "O", "O", "Ga", "Ga", "Ga", "Ga", "O", "O", "O", "O", "O", "O", "Ga", "Ga", "Ga", "Ga", "O", "O", "O", "O", "O", "O", "Ga", "Ga", "Ga", "Ga", "Ir", "Ir", "Ir", "Ga", "Ga", "Ga", "Ir", "Ir", "Ir", "Ga", "Ga", "Ga", "Ir", "Ir", "Ir", "Ga", "Ga", "Ga", "Ir", "Ir", "Ir", "Ga", "Ga", "Ga"], "cartesian_positions_angstrom": [[1.167, 0.962, -15.956], [3.223, 3.376, -15.786], [5.149, 5.81, -15.731], [3.86, 0.982, -15.758], [0.534, 3.397, -15.757], [2.498, 5.766, -15.659], [2.54, 0.069, -13.834], [5.073, 1.986, -13.727], [1.518, 4.416, -13.728], [1.077, 0.881, -12.922], [2.426, 3.464, -12.293], [0.7, 5.309, -12.213], [3.318, 0.168, -12.114], [4.216, 2.816, -11.62], [4.729, 6.09, -11.199], [1.667, 0.896, -11.164], [2.036, 4.715, -10.987], [3.985, 4.425, -10.503], [2.35, 6.481, -10.322], [0.17, 1.798, -10.275], [2.793, 1.848, -9.872], [5.112, 6.562, -9.429], [1.201, 4.298, -9.38], [4.245, 1.126, -8.848], [1.346, 2.514, -8.752], [4.634, 4.678, -8.68], [1.663, 6.248, -8.598], [4.728, 2.91, -7.994], [0.878, 0.745, -7.938], [3.166, 5.44, -7.708], [0.499, 5.45, -7.168], [3.534, 0.726, -7.035], [2.103, 2.908, -6.993], [4.016, 2.56, -6.248], [4.342, 6.243, -6.229], [1.983, 4.654, -6.212], [1.638, 1.067, -6.218], [3.868, 4.328, -5.469], [2.456, 6.557, -5.469], [5.482, 1.818, -5.246], [2.825, 1.812, -4.716], [1.206, 4.344, -4.484], [5.109, 6.551, -4.49], [1.357, 2.582, -3.738], [4.298, 1.05, -3.738], [4.627, 4.682, -3.738], [1.687, 6.214, -3.738], [0.873, 0.713, -2.982], [4.781, 2.919, -2.982], [3.157, 5.448, -2.76], [5.819, 5.448, -2.225], [3.536, 0.713, -2.003], [2.119, 2.919, -2.003], [4.349, 6.214, -1.246], [1.965, 4.682, -1.246], [1.635, 1.05, -1.246], [4.019, 2.582, -1.246], [3.865, 4.345, -0.489], [2.449, 6.551, -0.489], [5.49, 1.816, -0.267], [2.827, 1.816, 0.267], [1.203, 4.345, 0.489], [5.111, 6.551, 0.489], [1.357, 2.582, 1.246], [4.298, 1.05, 1.246], [4.627, 4.682, 1.246], [1.687, 6.214, 1.246], [0.873, 0.713, 2.003], [4.781, 2.919, 2.003], [3.157, 5.448, 2.225], [0.494, 5.448, 2.76], [3.536, 0.713, 2.982], [2.119, 2.919, 2.982], [4.349, 6.214, 3.738], [1.965, 4.682, 3.738], [1.635, 1.05, 3.738], [4.019, 2.582, 3.738], [3.865, 4.344, 4.496], [2.444, 6.552, 4.49], [5.491, 1.82, 4.723], [2.832, 1.813, 5.253], [1.198, 4.34, 5.47], [5.104, 6.569, 5.468], [1.349, 2.567, 6.213], [1.666, 6.238, 6.21], [4.635, 4.678, 6.228], [4.281, 1.057, 6.268], [0.87, 0.722, 6.995], [4.778, 2.922, 7.025], [3.15, 5.444, 7.183], [5.805, 5.465, 7.701], [2.12, 2.886, 7.939], [3.572, 0.71, 8.018], [2.002, 4.677, 8.581], [1.619, 1.076, 8.739], [4.369, 6.18, 8.765], [4.029, 2.586, 8.788], [2.464, 6.594, 9.431], [3.884, 4.354, 9.535], [5.432, 1.778, 9.855], [2.73, 1.863, 10.251], [1.256, 4.392, 10.228], [5.101, 6.51, 10.521], [1.647, 6.048, 11.078], [1.235, 2.784, 11.128], [4.012, 0.932, 11.308], [4.252, 4.772, 11.5], [2.636, 5.839, 13.252], [0.414, 3.44, 13.299], [3.9, 1.033, 13.668], [1.246, 1.003, 13.525], [3.053, 3.365, 13.564], [5.334, 5.931, 13.66], [4.188, 4.647, 15.597], [0.964, 7.071, 15.72], [2.174, 2.244, 15.716], [4.908, 2.254, 15.649], [1.55, 4.653, 15.601], [3.547, 7.063, 15.655], [2.577, 5.864, 17.803], [3.904, 1.026, 17.797], [0.536, 3.457, 17.788], [3.224, 3.456, 17.788], [5.214, 5.861, 17.783], [1.236, 1.026, 17.844], [0.885, 7.058, 19.929], [2.238, 2.248, 19.901], [4.226, 4.666, 19.936], [1.568, 4.661, 19.974], [3.562, 7.072, 19.975], [4.883, 2.244, 19.94]]}}, {"contact_face": "(110)", "contact_strains_percent": [4.7, -4.9], "area_angstrom2": 38.7, "formula": "Ga59Ir18O57", "electron_barrier_eV": 0.81, "hole_barrier_eV": 3.81, "interface_energy_J_per_m2": 1.28, "rough_electron_barriers_at_the_semiconductors_upper_and_lower_faces_from_the_field_in_its_middle_eV": [2.31, -0.68], "k_mesh": [6, 4, 1], "largest_force_eV_per_angstrom": 0.117, "relaxation_settled": true, "thickest_mixed_layer_angstrom": 0.0, "contact_atoms": 39, "contact_atoms_over_3.6_angstrom_from_the_semiconductors": 30, "structure_from_the_learned_potential": {"lattice_angstrom": [[5.325, 0.0, 0.0], [0.659, 7.264, 0.0], [1.104, -3.292, 39.986]], "species": ["Ga", "Ga", "Ga", "Ir", "Ir", "Ir", "Ir", "Ga", "Ga", "Ga", "O", "O", "O", "Ga", "Ga", "Ga", "Ga", "O", "O", "O", "O", "O", "O", "Ga", "Ga", "Ga", "Ga", "O", "O", "O", "O", "O", "O", "Ga", "Ga", "Ga", "Ga", "O", "O", "O", "O", "O", "O", "Ga", "Ga", "Ga", "Ga", "O", "O", "O", "O", "O", "O", "Ga", "Ga", "Ga", "Ga", "O", "O", "O", "O", "O", "O", "Ga", "Ga", "Ga", "Ga", "O", "O", "O", "O", "O", "O", "Ga", "Ga", "Ga", "Ga", "O", "O", "O", "O", "O", "O", "Ga", "Ga", "Ga", "Ga", "O", "O", "O", "O", "O", "O", "Ga", "Ga", "Ga", "Ga", "O", "O", "O", "O", "O", "O", "Ga", "Ga", "Ga", "Ga", "Ir", "Ga", "Ir", "Ir", "Ga", "Ir", "Ga", "Ir", "Ga", "Ir", "Ir", "Ir", "Ga", "Ga", "Ga", "Ir", "Ir", "Ir", "Ga", "Ga", "Ga", "Ir", "Ir", "Ir", "Ga", "Ga", "Ga"], "cartesian_positions_angstrom": [[2.584, 6.642, -16.251], [0.33, 1.83, -16.222], [4.093, 4.259, -16.074], [3.107, 1.927, -16.166], [5.121, 6.599, -16.061], [1.366, 4.204, -15.96], [1.194, 0.612, -14.239], [1.975, 2.898, -13.982], [0.939, 5.618, -13.986], [3.725, 0.586, -13.977], [2.688, 3.409, -12.297], [5.64, 5.184, -12.223], [4.032, 0.615, -12.026], [0.835, 0.709, -11.857], [1.824, 4.662, -11.201], [4.338, 6.205, -11.14], [3.918, 2.58, -11.08], [2.397, 6.495, -10.773], [0.324, 2.002, -10.55], [3.881, 4.413, -10.38], [2.935, 1.792, -9.706], [5.19, 6.617, -9.517], [1.225, 4.342, -9.48], [1.416, 2.516, -8.83], [1.699, 6.207, -8.761], [4.642, 4.646, -8.654], [4.3, 1.042, -8.641], [0.904, 0.72, -8.07], [4.833, 2.871, -7.997], [3.161, 5.481, -7.795], [5.809, 5.454, -7.246], [2.145, 2.915, -7.058], [3.532, 0.694, -6.978], [1.95, 4.667, -6.244], [1.636, 1.067, -6.242], [4.333, 6.209, -6.204], [4.016, 2.585, -6.217], [3.864, 4.358, -5.514], [2.427, 6.55, -5.515], [5.492, 1.816, -5.29], [2.828, 1.822, -4.746], [1.194, 4.337, -4.528], [5.109, 6.552, -4.508], [1.357, 2.582, -3.738], [4.298, 1.05, -3.738], [4.627, 4.682, -3.738], [1.687, 6.214, -3.738], [0.873, 0.713, -2.982], [4.781, 2.919, -2.982], [3.157, 5.448, -2.76], [5.819, 5.448, -2.225], [3.536, 0.713, -2.003], [2.119, 2.919, -2.003], [4.349, 6.214, -1.246], [1.965, 4.682, -1.246], [1.635, 1.05, -1.246], [4.019, 2.582, -1.246], [3.865, 4.345, -0.489], [2.449, 6.551, -0.489], [5.49, 1.816, -0.267], [2.827, 1.816, 0.267], [1.203, 4.345, 0.489], [5.111, 6.551, 0.489], [1.357, 2.582, 1.246], [4.298, 1.05, 1.246], [4.627, 4.682, 1.246], [1.687, 6.214, 1.246], [0.873, 0.713, 2.003], [4.781, 2.919, 2.003], [3.157, 5.448, 2.225], [0.494, 5.448, 2.76], [3.536, 0.713, 2.982], [2.119, 2.919, 2.982], [4.349, 6.214, 3.738], [1.965, 4.682, 3.738], [1.635, 1.05, 3.738], [4.019, 2.582, 3.738], [3.867, 4.35, 4.492], [2.454, 6.554, 4.516], [5.487, 1.802, 4.714], [2.82, 1.811, 5.245], [1.208, 4.353, 5.478], [5.122, 6.539, 5.475], [1.336, 2.578, 6.208], [4.288, 1.026, 6.219], [4.638, 4.7, 6.227], [1.706, 6.232, 6.266], [4.757, 2.927, 6.936], [0.874, 0.738, 7.033], [3.17, 5.432, 7.252], [0.508, 5.463, 7.773], [3.541, 0.691, 7.937], [2.072, 2.967, 7.939], [3.899, 2.572, 8.591], [1.982, 4.698, 8.738], [4.357, 6.192, 8.786], [1.582, 1.134, 8.806], [2.451, 6.582, 9.475], [3.998, 4.304, 9.514], [5.384, 1.981, 9.693], [2.747, 1.86, 10.132], [5.114, 6.643, 10.506], [1.395, 4.457, 10.551], [5.126, 3.635, 10.936], [4.181, 1.133, 10.976], [1.596, 6.224, 11.134], [2.133, 2.472, 13.01], [4.738, 2.358, 13.058], [4.439, 7.122, 13.245], [1.262, 0.095, 13.24], [1.37, 3.631, 15.244], [4.059, 3.744, 14.997], [5.187, 6.054, 15.346], [2.49, 5.928, 15.092], [3.002, 1.282, 15.312], [0.28, 1.246, 15.256], [3.277, 4.835, 17.324], [4.785, 2.413, 17.41], [1.106, 0.018, 17.368], [0.615, 4.811, 17.388], [2.129, 2.442, 17.365], [3.714, -0.002, 17.381], [1.318, 3.582, 19.509], [2.837, 1.145, 19.566], [5.093, 6.009, 19.505], [3.97, 3.579, 19.501], [0.191, 1.156, 19.497], [2.414, 5.997, 19.482], [4.62, 2.278, 21.643], [0.85, -0.129, 21.652], [3.066, 4.708, 21.59], [1.948, 2.284, 21.734], [3.484, -0.121, 21.711], [0.402, 4.687, 21.694]]}, "structure_relaxed_in_r2scan": {"lattice_angstrom": [[5.325, 0.0, 0.0], [0.659, 7.264, 0.0], [0.993, -3.378, 39.981]], "species": ["Ga", "Ga", "Ga", "Ir", "Ir", "Ir", "Ir", "Ga", "Ga", "Ga", "O", "O", "O", "Ga", "Ga", "Ga", "Ga", "O", "O", "O", "O", "O", "O", "Ga", "Ga", "Ga", "Ga", "O", "O", "O", "O", "O", "O", "Ga", "Ga", "Ga", "Ga", "O", "O", "O", "O", "O", "O", "Ga", "Ga", "Ga", "Ga", "O", "O", "O", "O", "O", "O", "Ga", "Ga", "Ga", "Ga", "O", "O", "O", "O", "O", "O", "Ga", "Ga", "Ga", "Ga", "O", "O", "O", "O", "O", "O", "Ga", "Ga", "Ga", "Ga", "O", "O", "O", "O", "O", "O", "Ga", "Ga", "Ga", "Ga", "O", "O", "O", "O", "O", "O", "Ga", "Ga", "Ga", "Ga", "O", "O", "O", "O", "O", "O", "Ga", "Ga", "Ga", "Ga", "Ir", "Ga", "Ir", "Ir", "Ga", "Ir", "Ga", "Ir", "Ga", "Ir", "Ir", "Ir", "Ga", "Ga", "Ga", "Ir", "Ir", "Ir", "Ga", "Ga", "Ga", "Ir", "Ir", "Ir", "Ga", "Ga", "Ga"], "cartesian_positions_angstrom": [[2.542, 6.618, -16.261], [0.31, 1.825, -16.208], [4.041, 4.263, -16.076], [3.087, 1.938, -16.121], [5.059, 6.588, -16.003], [1.284, 4.178, -15.935], [1.192, 0.584, -14.222], [1.948, 2.897, -13.976], [0.889, 5.597, -13.984], [3.746, 0.63, -13.975], [2.635, 3.382, -12.258], [5.622, 5.227, -12.185], [4.013, 0.656, -11.995], [0.812, 0.735, -11.85], [1.812, 4.677, -11.198], [4.329, 6.221, -11.125], [3.88, 2.559, -11.072], [2.389, 6.498, -10.725], [0.274, 1.953, -10.45], [3.871, 4.402, -10.365], [2.923, 1.804, -9.661], [5.172, 6.605, -9.484], [1.218, 4.342, -9.466], [1.406, 2.52, -8.816], [1.711, 6.212, -8.774], [4.645, 4.648, -8.662], [4.314, 1.051, -8.647], [0.905, 0.712, -8.038], [4.833, 2.883, -7.963], [3.156, 5.473, -7.773], [5.809, 5.452, -7.229], [2.139, 2.913, -7.032], [3.54, 0.7, -6.967], [1.951, 4.672, -6.248], [1.639, 1.065, -6.242], [4.337, 6.21, -6.21], [4.017, 2.586, -6.217], [3.86, 4.355, -5.496], [2.432, 6.554, -5.498], [5.494, 1.816, -5.273], [2.83, 1.823, -4.734], [1.197, 4.341, -4.52], [5.11, 6.551, -4.502], [1.357, 2.582, -3.738], [4.298, 1.05, -3.738], [4.627, 4.682, -3.738], [1.687, 6.214, -3.738], [0.873, 0.713, -2.982], [4.781, 2.919, -2.982], [3.157, 5.448, -2.76], [5.819, 5.448, -2.225], [3.536, 0.713, -2.003], [2.119, 2.919, -2.003], [4.349, 6.214, -1.246], [1.965, 4.682, -1.246], [1.635, 1.05, -1.246], [4.019, 2.582, -1.246], [3.865, 4.345, -0.489], [2.449, 6.551, -0.489], [5.49, 1.816, -0.267], [2.827, 1.816, 0.267], [1.203, 4.345, 0.489], [5.111, 6.551, 0.489], [1.357, 2.582, 1.246], [4.298, 1.05, 1.246], [4.627, 4.682, 1.246], [1.687, 6.214, 1.246], [0.873, 0.713, 2.003], [4.781, 2.919, 2.003], [3.157, 5.448, 2.225], [0.494, 5.448, 2.76], [3.536, 0.713, 2.982], [2.119, 2.919, 2.982], [4.349, 6.214, 3.738], [1.965, 4.682, 3.738], [1.635, 1.05, 3.738], [4.019, 2.582, 3.738], [3.868, 4.351, 4.477], [2.452, 6.551, 4.499], [5.486, 1.802, 4.694], [2.819, 1.812, 5.23], [1.207, 4.349, 5.462], [5.126, 6.541, 5.458], [1.335, 2.578, 6.21], [4.292, 1.025, 6.214], [4.642, 4.703, 6.227], [1.71, 6.228, 6.268], [4.753, 2.925, 6.916], [0.875, 0.739, 7.014], [3.173, 5.436, 7.231], [0.511, 5.461, 7.754], [3.538, 0.688, 7.915], [2.071, 2.972, 7.924], [3.892, 2.568, 8.58], [1.984, 4.697, 8.748], [4.354, 6.196, 8.778], [1.571, 1.133, 8.809], [2.454, 6.581, 9.464], [3.985, 4.306, 9.494], [5.38, 1.986, 9.674], [2.749, 1.859, 10.109], [5.126, 6.651, 10.475], [1.383, 4.456, 10.553], [5.112, 3.629, 10.937], [4.178, 1.134, 10.96], [1.592, 6.232, 11.14], [2.095, 2.476, 12.994], [4.71, 2.33, 13.056], [4.419, 7.141, 13.225], [1.256, 0.09, 13.254], [1.354, 3.627, 15.261], [4.032, 3.753, 14.962], [5.141, 6.053, 15.345], [2.466, 5.923, 15.1], [3.012, 1.292, 15.334], [0.283, 1.247, 15.255], [3.267, 4.83, 17.333], [4.808, 2.412, 17.432], [1.096, 0.018, 17.38], [0.6, 4.82, 17.383], [2.145, 2.444, 17.37], [3.703, 0.003, 17.385], [1.387, 3.636, 19.493], [2.873, 1.177, 19.564], [5.094, 6.02, 19.495], [4.012, 3.606, 19.503], [0.221, 1.171, 19.503], [2.442, 6.029, 19.492], [4.646, 2.309, 21.61], [0.828, -0.135, 21.63], [3.106, 4.743, 21.602], [1.934, 2.287, 21.749], [3.473, -0.091, 21.742], [0.42, 4.686, 21.712]]}}], "notes_on_the_results": {"notes": ["at electron barriers under 0.27 eV the Fermi level is inside r²SCAN's own conduction band, whose electrons may hold the barrier up", "the search could add or remove atoms at the chemical potentials given, as if from a reservoir, and the interface energy includes what that gained; had the two crystals been their only source, with pure elements left over, the same cells would give 1.49 J/m², or less if those elements reacted in turn"]}, "run_times": ["structure search with the learned potential PET-MAD, 2 runs (131 to 134 atoms): 580 to 1,127 s each on 16 vCPUs (AMD EPYC, Intel Xeon).", "r²SCAN relaxation in our DFT code, 2 runs (131 to 134 atoms): 271 to 395 s each on 16 vCPUs (Intel Xeon).", "r²SCAN single point in our DFT code (131 atoms): 687 s on 16 vCPUs (Intel Xeon).", "r²SCAN single point in our DFT code (134 atoms): 182 s on 16 vCPUs (Intel Xeon)."]}